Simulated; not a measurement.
{"material": "amorphous SiO₂/largely crystalline HfO₂ with an oxide layer of 75% Ge and 25% Y", "family": "dipole layers between amorphous silica and largely crystalline hafnia", "design": {"dopant": "Ge", "codopant": "Y", "share": 25}, "added_cations_1e14_per_cm2": {"Ge": 5.44, "Y": 1.81}, "method": "Learned potentials made this structure. NEP89 quenched the two films, and PET-MAD relaxed them, and then, with every mass set to 25 u, melted the middle of the stack at 5000 K, held it at 3200 K for 4.5 ps, cooled it to 1400 K in 9 ps and then to 100 K, and relaxed it. r²SCAN at 500 eV (PAW, Γ point, dipole correction) then relaxed it for up to 12 steps, towards 0.12 eV/Å. Atoms tagged 0 stayed where the potentials put them, and those tagged 2 moved as one body. The undoped stacks' and crystalline oxides' values were calculated beforehand in the DFT code, with the same PAW files. A threshold shift is the vacuum step of a blank, which is the same stack with a layer of HfO₂, less this stack's.", "check_against_measurements": "This method missed its check: for six elements, differences between mean shifts were 0.32 V off, where 0.25 was allowed and predicting no change gives 0.44. That supports a large change's direction, and not its size. The other quantities are unchecked. No measured shift was compared for Ge. Measured with Y alone, in other stacks: −0.14 V for 0.1 nm of its oxide, and −0.22 V for 0.7 nm (Zheng et al., IEEE Transactions on Electron Devices, 2022).", "limits": "There is no silicon channel, gate metal or fixed charge, and the layer was put at the interface by hand. The potentials have no explicit long-range electrostatics. PET-MAD's energies favour large dipoles more than r²SCAN's do, so it probably exaggerates differences between layers. The slab's free faces can set its gap. The melt's height is fixed by an assumed volume for each oxide, which the added thickness mostly repeats.", "note": "This is one small glass. Its step scatters from glass to glass by 0.6 to 1.2 V, depending on the layer, so only the mean of many is a prediction. A state's shares are as the DFT code divides it among the atoms, and another division would give other shares.", "zero_of_the_shifts": "The blank only adds HfO₂ to HfO₂, which should shift nothing, yet its vacuum step lies 0.26 ± 0.05 V from that of the stack with no layer, for an unknown cause. So the zero of these shifts is unsure by about that much, and those from the blank were mostly more negative than the measured ones. This layer's mean shift is negative from the blank and positive from the stack with no layer, so the calculation doesn't show which way it moves a threshold.", "threshold_shift_of_all_cells_V": {"mean": -0.084, "standard_error": 0.071, "cells": 126, "mean_from_the_stack_with_no_layer": 0.177}, "r2SCAN": {"vacuum_step_hafnia_less_silica_eV": -1.758, "slab_gap_eV": 4.248, "highest_filled_state_shares": {"Si": 0.0, "O": 0.95, "Hf": 0.04, "Ge": 0.0, "Y": 0.0}, "lowest_empty_state_shares": {"Si": 0.01, "O": 0.56, "Hf": 0.11, "Ge": 0.27, "Y": 0.04}, "threshold_shift_V": 0.51, "largest_force_left_eV_per_angstrom": 0.073, "dopants": {"Ge": {"effective_coordination_number": 4.26, "oxygen_bond_angstrom": 1.783, "share_of_its_oxygens_on_Si": 0.24, "share_of_its_oxygens_on_Hf": 0.48}, "Y": {"effective_coordination_number": 4.66, "oxygen_bond_angstrom": 2.24, "share_of_its_oxygens_on_Si": 0.22, "share_of_its_oxygens_on_Hf": 0.56}}, "Si_O_Si_bridges": 44, "oxygens_on_one_Si": 8, "O_O_bonds": 0}, "structure_from_the_learned_potentials": {"cell_angstrom": [10.5, 10.5, 29.0], "elements": "Si O O O O O O Si O Si O O Si O Si Si O O O O O O O Si O Si Si Si O Si O O Si O Si O O O Si Si O O O O O O Si Si O O O O O O Si Si O O O O O Si Si O O O O Si O Si O Si Hf O O Hf O O Hf Hf Hf O O Hf O O Hf O O O O O O Hf Hf O O Hf O O O O O O O O Hf O O Hf O O Hf Hf O O Hf O O O O O O Hf O Hf O O O Hf O O O Hf Hf Hf Hf O O O O O Hf Hf O Ge O Y O Ge O O O O O O O Ge Ge Y O Ge O Ge O O O", "tags": "11101010101011101001100101010110001111101001011000011100110100110100000121111222111222112121221211121112111222122122121122212111121221212121222211111111111111111111111", "positions_angstrom": [[7.788, 3.698, 11.897], [2.083, 10.434, 11.078], [2.354, 2.28, 14.5], [4.388, 4.452, 6.063], [2.823, 7.772, 11.574], [7.135, 4.186, 5.996], [3.053, 2.457, 11.665], [8.097, 5.47, 6.371], [8.493, 2.242, 11.874], [2.338, 1.19, 5.807], [6.391, 1.047, 9.805], [5.652, 2.505, 7.44], [5.702, 7.422, 9.639], [7.116, 6.625, 9.774], [0.985, 3.101, 14.104], [0.326, 8.301, 8.432], [9.11, 10.294, 11.054], [5.387, 7.601, 8.041], [7.51, 8.94, 6.974], [6.861, 0.099, 12.205], [3.787, 5.797, 12.976], [2.685, 3.723, 7.775], [7.8, 0.941, 7.565], [1.873, 3.497, 11.213], [9.202, 10.196, 5.419], [5.947, 10.398, 10.892], [0.176, 9.542, 5.75], [3.412, 6.238, 11.489], [9.549, 5.746, 5.67], [3.246, 1.055, 10.884], [8.486, 7.792, 11.852], [5.148, 8.707, 5.779], [6.307, 1.23, 8.212], [0.181, 9.492, 7.364], [1.82, 8.838, 10.921], [6.595, 3.602, 13.04], [9.557, 8.276, 9.439], [4.61, 6.482, 10.395], [7.327, 5.163, 9.122], [5.132, 10.328, 6.035], [8.789, 4.894, 12.351], [1.743, 5.409, 5.835], [5.978, 4.854, 8.277], [2.382, 5.034, 10.964], [0.517, 6.892, 7.642], [3.438, 1.53, 9.34], [9.578, 0.816, 15.071], [0.481, 6.482, 6.068], [0.49, 7.967, 5.282], [2.345, 2.781, 5.35], [3.814, 0.568, 5.49], [5.921, 8.893, 10.305], [1.659, 8.536, 9.329], [0.85, 3.314, 12.48], [2.765, 4.144, 6.205], [6.256, 7.944, 6.71], [7.442, 4.065, 10.328], [9.792, 6.676, 14.152], [8.501, 5.274, 7.947], [4.509, 0.277, 11.458], [6.557, 0.323, 5.372], [7.849, 10.387, 6.303], [8.379, 0.666, 12.21], [0.43, 8.536, 11.68], [1.267, 0.123, 5.178], [1.306, 2.876, 9.771], [5.297, 0.058, 7.661], [2.272, 2.344, 8.52], [1.971, 1.234, 7.391], [5.749, 4.013, 6.886], [7.004, 6.656, 6.091], [9.482, 8.718, 11.001], [10.004, 2.267, 23.387], [4.597, 0.492, 19.674], [1.929, 5.82, 18.301], [0.522, 5.744, 19.741], [1.99, 0.383, 19.881], [3.606, 4.016, 23.814], [2.164, 7.515, 22.292], [4.755, 5.764, 23.38], [3.238, 4.145, 18.539], [3.507, 0.674, 16.713], [10.025, 4.762, 16.789], [10.002, 5.766, 23.396], [6.004, 5.765, 21.795], [6.046, 0.514, 23.761], [0.438, 2.346, 19.615], [1.869, 4.02, 20.178], [8.855, 7.518, 23.822], [7.043, 9.476, 18.07], [8.858, 0.523, 23.822], [9.719, 2.195, 17.991], [8.856, 4.015, 23.817], [4.753, 9.262, 23.386], [0.508, 9.262, 19.659], [0.754, 9.26, 21.81], [9.622, 7.259, 16.626], [8.49, 3.882, 17.701], [0.311, 10.294, 15.398], [0.797, 4.018, 23.76], [7.166, 7.602, 19.99], [5.193, 2.234, 15.133], [1.975, 2.324, 18.288], [3.282, 9.263, 21.998], [9.865, 7.383, 19.478], [4.621, 7.706, 15.223], [3.256, 7.438, 18.688], [8.534, 2.268, 21.998], [0.798, 0.516, 23.76], [7.42, 7.517, 22.288], [9.85, 4.158, 19.506], [3.606, 7.514, 23.813], [10.005, 9.266, 23.397], [5.953, 5.728, 19.678], [8.533, 9.269, 22.011], [3.278, 5.765, 21.997], [8.451, 0.635, 18.332], [0.761, 2.266, 21.805], [7.131, 4.013, 20.177], [7.132, 0.519, 20.14], [0.752, 5.769, 21.808], [3.285, 2.264, 22.004], [6.047, 4.021, 23.76], [5.887, 2.366, 19.714], [3.607, 0.513, 23.816], [5.754, 9.264, 19.716], [8.931, 0.324, 13.669], [4.484, 5.854, 18.148], [5.432, 5.098, 15.272], [7.42, 0.518, 22.294], [1.871, 7.584, 20.221], [8.532, 5.768, 22.007], [6.046, 7.511, 23.756], [8.238, 7.642, 18.09], [7.417, 4.018, 22.288], [0.511, 8.694, 16.469], [4.753, 2.265, 23.393], [9.906, 0.527, 19.892], [6.007, 2.271, 21.81], [7.514, 5.703, 18.202], [0.796, 7.517, 23.77], [6.007, 9.261, 21.803], [2.168, 4.014, 22.288], [2.17, 0.514, 22.289], [4.427, 2.441, 18.257], [3.538, 2.283, 15.81], [1.752, 8.86, 18.015], [3.19, 5.742, 14.972], [3.254, 3.91, 16.425], [6.31, 3.587, 14.79], [10.223, 2.304, 14.744], [9.685, 9.392, 17.981], [4.496, 8.919, 18.005], [6.913, 6.67, 13.609], [7.167, 2.268, 18.17], [1.466, 7.02, 15.689], [7.679, 3.71, 15.818], [3.246, 1.025, 18.571], [8.533, 6.492, 12.994], [5.565, 9.498, 16.319], [1.124, 4.648, 14.668], [0.014, 5.881, 15.564], [4.654, 4.13, 20.002], [6.1, 6.742, 15.125], [6.955, 7.688, 16.324], [8.43, 0.645, 16.206], [4.639, 7.51, 20.126]]}, "structure_after_r2SCAN": {"cell_angstrom": [10.5, 10.5, 29.0], "elements": "Si O O O O O O Si O Si O O Si O Si Si O O O O O O O Si O Si Si Si O Si O O Si O Si O O O Si Si O O O O O O Si Si O O O O O O Si Si O O O O O Si Si O O O O Si O Si O Si Hf O O Hf O O Hf Hf Hf O O Hf O O Hf O O O O O O Hf Hf O O Hf O O O O O O O O Hf O O Hf O O Hf Hf O O Hf O O O O O O Hf O Hf O O O Hf O O O Hf Hf Hf Hf O O O O O Hf Hf O Ge O Y O Ge O O O O O O O Ge Ge Y O Ge O Ge O O O", "tags": "11101010101011101001100101010110001111101001011000011100110100110100000121111222111222112121221211121112111222122122121122212111121221212121222211111111111111111111111", "positions_angstrom": [[7.882, 3.905, 11.83], [2.177, 10.449, 11.087], [2.438, 2.689, 14.395], [4.388, 4.452, 6.063], [2.779, 7.774, 11.581], [7.135, 4.186, 5.996], [3.05, 2.514, 11.642], [8.097, 5.47, 6.371], [8.58, 2.45, 11.784], [2.338, 1.19, 5.807], [6.407, 1.123, 9.801], [5.652, 2.505, 7.44], [5.753, 7.518, 9.627], [7.152, 6.696, 9.737], [1.081, 3.525, 13.997], [0.326, 8.301, 8.432], [9.194, 10.502, 10.888], [5.387, 7.601, 8.041], [7.51, 8.94, 6.974], [7.003, 0.241, 12.162], [3.87, 5.821, 12.882], [2.685, 3.723, 7.775], [7.8, 0.941, 7.565], [1.932, 3.593, 11.124], [9.202, 10.196, 5.419], [6.011, 10.49, 10.908], [0.176, 9.542, 5.75], [3.458, 6.287, 11.416], [9.549, 5.746, 5.67], [3.299, 1.104, 10.897], [8.422, 8.09, 11.783], [5.148, 8.707, 5.779], [6.307, 1.23, 8.212], [0.181, 9.492, 7.364], [1.827, 8.877, 10.914], [6.732, 3.865, 12.992], [9.55, 8.329, 9.413], [4.658, 6.608, 10.377], [7.321, 5.222, 9.095], [5.132, 10.328, 6.035], [8.878, 5.152, 12.149], [1.743, 5.409, 5.835], [5.978, 4.854, 8.277], [2.503, 5.087, 10.799], [0.517, 6.892, 7.642], [3.456, 1.551, 9.341], [9.747, 1.242, 14.864], [0.481, 6.482, 6.068], [0.49, 7.967, 5.282], [2.345, 2.781, 5.35], [3.814, 0.568, 5.49], [5.967, 8.994, 10.293], [1.654, 8.555, 9.331], [0.91, 3.622, 12.378], [2.765, 4.144, 6.205], [6.256, 7.944, 6.71], [7.424, 4.142, 10.289], [9.833, 6.981, 13.959], [8.501, 5.274, 7.947], [4.59, 0.391, 11.516], [6.557, 0.323, 5.372], [7.849, 10.387, 6.303], [8.504, 0.872, 12.074], [0.409, 8.676, 11.652], [1.267, 0.123, 5.178], [1.309, 2.897, 9.748], [5.297, 0.058, 7.661], [2.272, 2.344, 8.52], [1.971, 1.234, 7.391], [5.749, 4.013, 6.886], [7.004, 6.656, 6.091], [9.494, 8.908, 10.923], [10.258, 2.825, 23.114], [4.829, 1.027, 19.441], [2.159, 6.369, 18.011], [0.754, 6.292, 19.459], [2.238, 0.895, 19.66], [3.86, 4.574, 23.541], [2.418, 8.072, 22.019], [5.009, 6.322, 23.107], [3.461, 4.691, 18.311], [3.644, 1.15, 16.548], [10.2, 5.341, 16.71], [10.256, 6.324, 23.122], [6.258, 6.323, 21.522], [6.3, 1.072, 23.488], [0.637, 2.895, 19.374], [2.111, 4.59, 19.915], [9.108, 8.075, 23.549], [7.25, 10.003, 17.797], [9.112, 1.081, 23.549], [9.892, 2.75, 17.775], [9.109, 4.573, 23.544], [5.007, 9.819, 23.112], [0.737, 9.792, 19.4], [1.008, 9.817, 21.537], [9.806, 7.81, 16.369], [8.648, 4.427, 17.575], [0.547, 10.822, 15.21], [1.051, 4.576, 23.487], [7.409, 8.169, 19.743], [5.336, 2.671, 15.04], [2.167, 2.844, 18.075], [3.536, 9.821, 21.725], [10.102, 7.927, 19.219], [4.772, 8.132, 15.035], [3.493, 7.982, 18.429], [8.787, 2.825, 21.725], [1.052, 1.074, 23.487], [7.673, 8.074, 22.015], [10.08, 4.696, 19.335], [3.86, 8.072, 23.54], [10.259, 9.823, 23.124], [6.175, 6.29, 19.41], [8.786, 9.826, 21.738], [3.532, 6.322, 21.724], [8.667, 1.161, 18.084], [1.015, 2.823, 21.532], [7.394, 4.55, 19.857], [7.371, 1.055, 19.874], [1.006, 6.327, 21.535], [3.539, 2.821, 21.73], [6.301, 4.579, 23.487], [6.1, 2.895, 19.447], [3.861, 1.07, 23.543], [5.989, 9.808, 19.451], [9.176, 0.592, 13.493], [4.708, 6.394, 17.892], [5.547, 5.512, 15.237], [7.674, 1.075, 22.021], [2.112, 8.118, 19.956], [8.785, 6.325, 21.734], [6.3, 8.069, 23.483], [8.449, 8.203, 17.826], [7.671, 4.575, 22.015], [0.734, 9.203, 16.229], [5.007, 2.822, 23.12], [10.15, 1.059, 19.636], [6.261, 2.829, 21.537], [7.703, 6.287, 17.957], [1.05, 8.074, 23.497], [6.261, 9.818, 21.53], [2.422, 4.572, 22.014], [2.423, 1.071, 22.016], [4.611, 2.966, 18.036], [3.661, 2.745, 15.652], [1.981, 9.38, 17.759], [3.308, 6.174, 14.842], [3.38, 4.381, 16.233], [6.45, 4.029, 14.723], [10.28, 2.763, 14.592], [9.912, 9.928, 17.735], [4.722, 9.458, 17.765], [6.963, 6.812, 13.475], [7.343, 2.767, 17.901], [1.594, 7.516, 15.393], [7.86, 4.26, 15.677], [3.445, 1.543, 18.364], [8.573, 6.723, 12.833], [5.749, 9.977, 16.04], [1.228, 5.07, 14.535], [0.149, 6.362, 15.38], [4.906, 4.678, 19.748], [6.234, 7.136, 15.003], [7.141, 8.188, 16.067], [8.592, 1.096, 15.982], [4.875, 8.052, 19.87]]}, "run_times": ["melt and quench of 2 cells with the learned potential PET-MAD, 64 runs (167 atoms): 2,322 to 6,673 s each on 4 vCPUs (AMD EPYC, Intel Xeon).", "r²SCAN relaxation, 127 runs (167 atoms): 107 to 737 s each on 16 vCPUs (AMD EPYC, Intel Xeon).", "HSE06 single point, 4 runs (167 atoms): 471 to 529 s each on 16 vCPUs (AMD EPYC)."]}